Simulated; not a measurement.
{"formula": "Hf2TiTaN", "space_group": "P4/mmm", "property": "electric field gradients and quadrupole couplings", "method": {"name": "r²SCAN", "program": "dft", "known_error": "In our tests on 74 crystals, 83 quadrupole couplings of various elements lay typically 10% from the measured ones, and within 25% four times in five, though small ones can be far off."}, "notes": ["The gradients are for atoms at rest. Vzz is the tensor's principal value of largest size. A coupling is the size of eQVzz/h, for the isotope's tabulated quadrupole moment Q (Stone, IAEA, INDC(NDS)-0833, 2021).", "Spin–orbit coupling is left out, which can move the gradients at and beside Hf and Ta. In our tests it moved some heavy elements' by next to nothing, and Bi's in Bi₂Se₃ by over half."], "caution": "Some of these results are doubtful; see the notes after them.", "structure": {"cell": {"a": 4.478, "c": 4.103}, "sites": [["Hf", "2e", 0, 0.5, 0.5], ["Ti", "1a", 0, 0, 0], ["Ta", "1c", 0.5, 0.5, 0], ["N", "1b", 0, 0, 0.5]], "relaxed_in": "r²SCAN", "starting_structure": "a calculated one from the Alexandria database"}, "values": {"sites": {"Hf": {"Vzz_1e21_V_per_m2": -20.1, "asymmetry": 0.01, "isotope": "177Hf", "quadrupole_coupling_size_MHz": 1639, "highest_NQR_line_MHz": 351}, "Ti": {"Vzz_1e21_V_per_m2": -7.53, "asymmetry": 0.0, "isotope": "49Ti", "quadrupole_coupling_size_MHz": 45.0, "highest_NQR_line_MHz": 9.64}, "Ta": {"Vzz_1e21_V_per_m2": 4.06, "asymmetry": 0.0, "isotope": "181Ta", "quadrupole_coupling_size_MHz": 311, "highest_NQR_line_MHz": 66.6}, "N": {"Vzz_1e21_V_per_m2": -1.09, "asymmetry": 0.0, "Vzz_axis": "along c (towards a neighbouring Ti)", "isotope": "14N", "quadrupole_coupling_size_MHz": 0.54, "highest_NQR_line_MHz": 0.405}}}, "ground_state": {"method": "r²SCAN", "program": "dft", "energy_above_hull_meV_per_atom": 99, "magnetic_order": "none"}, "notes_on_the_results": {"notes": ["By Löwdin's projections, N's p orbital along the axis of Vzz holds 1.43 electrons, and the two across it 1.41 each on average. These counts move charge from anions to cations, so they compare only between sites with like neighbours, and to about 0.03 electron. In our tests an imbalance of under 0.2 electron followed the gradient poorly.", "At Hf, Ti and Ta, a coarser mesh of k-points may change the gradient by up to a quarter, or by 0.04 × 10²¹ V/m² where it is small."]}, "run_times": {"this_property": ["r²SCAN single point with electric field gradients, 2 runs (5 atoms): 23 s (2,156 k-points) and 40 s (4,536 k-points) on 4 vCPUs (Intel Xeon).", "r²SCAN single point (5 atoms, 1,024 k-points): 17 s on 4 vCPUs (Intel Xeon).", "Together these used 5.3 vCPU-minutes."]}}